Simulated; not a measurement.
{"formula": "C5H4O4N2", "space_group": "P2_1", "property": "electric field gradients and quadrupole couplings", "method": {"name": "r²SCAN+rVV10", "program": "dft", "known_error": "In our tests on 74 crystals, 83 quadrupole couplings of various elements lay typically 10% from the measured ones, and within 25% four times in five, though small ones can be far off."}, "notes": ["The gradients are for atoms at rest. Vzz is the tensor's principal value of largest size. A coupling is the size of eQVzz/h, for the isotope's tabulated quadrupole moment Q (Stone, IAEA, INDC(NDS)-0833, 2021). A site's number counts its element's sites in the structure's order.", "Our tests had no ²H, and no ¹⁴N in a molecule. Where water or a CH₃, NH₃ or NH₄ group turns, a measured coupling is an average, and can be far smaller.", "The remaining notes are on the crystal's structure and ground state.", "In a crystal of molecules, the gap in r²SCAN+rVV10 was typically 35 to 45% narrower than by G₀W₀ in our tests."], "caution": "Some of these results are doubtful; see the notes after them.", "structure": {"cell": {"a": 6.27, "b": 4.582, "c": 10.293, "beta": 93.55}, "sites": [["C", "2a", 0.0301, 0, 0.2907], ["C", "2a", 0.0535, 0.2789, 0.6326], ["C", "2a", 0.1366, 0.5965, 0.7918], ["C", "2a", 0.1433, 0.8268, 0.8851], ["C", "2a", 0.2649, 0.2576, 0.6737], ["H", "2a", 0.0308, 0.6496, 0.4413], ["H", "2a", -0.0052, 0.9422, 0.8987], ["H", "2a", 0.1919, 0.081, 0.2945], ["H", "2a", 0.4432, 0.2119, 0.0473], ["O", "2a", 0.2957, 0.1317, 0.0282], ["O", "2a", 0.3192, 0.4471, 0.7704], ["O", "2a", 0.3682, 0.883, 0.5515], ["O", "2a", 0.4035, 0.5585, 0.2996], ["N", "2a", 0.3196, 0.9015, 0.9465], ["N", "2a", 0.4211, 0.0557, 0.6397]], "relaxed_in": "r²SCAN+rVV10", "starting_structure": "a measured one from the Crystallography Open Database"}, "values": {"sites": {"C1": {"Vzz_1e21_V_per_m2": 2.51, "asymmetry": 0.42}, "C2": {"Vzz_1e21_V_per_m2": 2.82, "asymmetry": 0.38}, "C3": {"Vzz_1e21_V_per_m2": -3.42, "asymmetry": 0.8}, "C4": {"Vzz_1e21_V_per_m2": 2.14, "asymmetry": 0.49}, "C5": {"Vzz_1e21_V_per_m2": 3.25, "asymmetry": 0.18}, "H1": {"Vzz_1e21_V_per_m2": 2.95, "asymmetry": 0.03, "isotope": "2H", "quadrupole_coupling_size_MHz": 0.204, "highest_NQR_line_MHz": 0.154}, "H2": {"Vzz_1e21_V_per_m2": 2.73, "asymmetry": 0.08, "isotope": "2H", "quadrupole_coupling_size_MHz": 0.189, "highest_NQR_line_MHz": 0.145}, "H3": {"Vzz_1e21_V_per_m2": 2.88, "asymmetry": 0.05, "isotope": "2H", "quadrupole_coupling_size_MHz": 0.199, "highest_NQR_line_MHz": 0.152}, "H4": {"Vzz_1e21_V_per_m2": 2.55, "asymmetry": 0.23, "isotope": "2H", "quadrupole_coupling_size_MHz": 0.176, "highest_NQR_line_MHz": 0.142}, "O1": {"Vzz_1e21_V_per_m2": 20.7, "asymmetry": 0.56, "isotope": "17O", "quadrupole_coupling_size_MHz": 12.8, "highest_NQR_line_MHz": 3.64}, "O2": {"Vzz_1e21_V_per_m2": 14.3, "asymmetry": 0.22, "isotope": "17O", "quadrupole_coupling_size_MHz": 8.85, "highest_NQR_line_MHz": 2.63}, "O3": {"Vzz_1e21_V_per_m2": -21.3, "asymmetry": 0.84, "isotope": "17O", "quadrupole_coupling_size_MHz": 13.2, "highest_NQR_line_MHz": 3.58}, "O4": {"Vzz_1e21_V_per_m2": -21.8, "asymmetry": 0.76, "isotope": "17O", "quadrupole_coupling_size_MHz": 13.5, "highest_NQR_line_MHz": 3.71}, "N1": {"Vzz_1e21_V_per_m2": -10.4, "asymmetry": 0.57, "Vzz_axis": "at 36° to its shortest bond (to C)", "isotope": "14N", "quadrupole_coupling_size_MHz": 5.16, "highest_NQR_line_MHz": 4.61}, "N2": {"Vzz_1e21_V_per_m2": 1.29, "asymmetry": 0.93, "Vzz_axis": "at 26° to its shortest bond (to O)", "isotope": "14N", "quadrupole_coupling_size_MHz": 0.64, "highest_NQR_line_MHz": 0.629}}}, "ground_state": {"method": "r²SCAN+rVV10", "program": "dft", "energy_above_hull_meV_per_atom": 588, "magnetic_order": "none"}, "notes_on_the_results": {"notes": ["By Löwdin's projections, N1's p orbital along the axis of Vzz holds 1.50 electrons, and the two across it 1.06 each on average; N2's p orbital along the axis of Vzz holds 0.97 electrons, and the two across it 1.15 each on average. These counts move charge from anions to cations, so they compare only between sites with like neighbours, and to about 0.03 electron. In our tests such counts followed large changes of a gradient, but not always those of about 10%.", "Where the asymmetry is near 1, Vzz's sign and axis say little.", "The remaining notes are on the crystal's structure and ground state.", "Its volume ends 8% smaller than in the measured structure from which it began. The calculation leaves out thermal and zero-point expansion."]}, "run_times": {"this_property": ["r²SCAN+rVV10 single point with electric field gradients (30 atoms, 120 k-points): 17 s on 16 vCPUs (Intel Xeon).", "r²SCAN+rVV10 single point (30 atoms, 120 k-points): 31 s on 16 vCPUs (Intel Xeon).", "Together these used 13 vCPU-minutes."]}}